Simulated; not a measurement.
{"formula": "C16H22La2O14P4", "space_group": "P-1", "property": "refractive index and optical absorption", "method": {"name": "r²SCAN+rVV10 by independent particles, moved to HSE06's gap, without excitons, local fields, phonons or spin–orbit coupling", "program": "dft", "known_error": "In our tests on 54 crystals with direct gaps over 1.2 eV, it missed the refractive index measured below the gap by 3% on average, while Abbe numbers were about a quarter too high, and absorption near the edge was often only half the measured."}, "notes": ["Coordinates of k are in the reciprocal axes of the conventional cell.", "The remaining notes are on the crystal's structure and ground state.", "The gap in r²SCAN+rVV10 is typically 20 to 30% too narrow, by our tests."], "structure": {"cell": {"a": 5.675, "b": 9.578, "c": 11.739, "alpha": 104.57, "beta": 96.38, "gamma": 105.55}, "sites": [["La", "2i", 0.141, 0.3206, 0.4975], ["H", "2i", 0.0302, 0.4963, 0.1606], ["H", "2i", 0.0538, 0.2695, 0.8467], ["H", "2i", 0.0988, 0.3287, 0.1626], ["H", "2i", 0.199, 0.64, 0.0407], ["H", "2i", 0.2454, 0.1627, 0.7922], ["H", "2i", 0.2867, 0.8577, 0.04], ["H", "2i", 0.3283, 0.9816, 0.8809], ["H", "2i", 0.3696, 0.8783, 0.668], ["H", "2i", 0.3728, 0.7132, 0.6576], ["H", "2i", 0.4564, 0.8342, 0.3225], ["H", "2i", 0.4632, 0.6874, 0.8922], ["C", "2i", 0.0271, 0.0737, 0.9098], ["C", "2i", 0.0616, 0.1533, 0.8151], ["C", "2i", 0.1589, 0.9192, 0.0226], ["C", "2i", 0.1846, 0.9908, 0.9334], ["C", "2i", 0.1835, 0.4497, 0.1738], ["C", "2i", 0.3329, 0.5791, 0.0231], ["C", "2i", 0.3495, 0.4746, 0.0854], ["C", "2i", 0.4799, 0.6048, 0.9388], ["P", "2i", 0.1591, 0.9385, 0.3247], ["P", "2i", 0.325, 0.5327, 0.3303], ["O", "2i", 0.0793, 0.8532, 0.4128], ["O", "2i", 0.1056, 0.5256, 0.3975], ["O", "2i", 0.1892, 0.1058, 0.3609], ["O", "2i", 0.2626, 0.776, 0.6577], ["O", "2i", 0.422, 0.9223, 0.299], ["O", "2i", 0.4744, 0.436, 0.3726], ["O", "2i", 0.4958, 0.3076, 0.6445]], "relaxed_in": "r²SCAN+rVV10", "starting_structure": "a measured one from the Crystallography Open Database"}, "values": {"refractive_index_at_long_wavelengths": 1.73, "electronic_permittivity": 2.98, "refractive_index_at_589_nm": 1.76, "refractive_index_at_589_nm_by_polarisation": {"at 63° from c": 1.62, "at 27° from a": 1.79, "at 29° from c": 1.85}, "birefringence_at_long_wavelengths": 0.203, "birefringence_at_589_nm": 0.228, "abbe_number": 33, "onset_of_direct_absorption_at_1_per_μm_eV": 4.93, "onset_above_band_gap_eV": 0.01, "onset_of_direct_absorption_at_10_per_μm_eV": 5.19, "direct_absorption_at_589_nm_per_μm": 0, "efficiency_of_an_ideal_solar_cell_0.5_μm_thick_by_direct_absorption_percent": 0.0}, "ground_state": {"method": "r²SCAN+rVV10", "program": "dft", "energy_above_hull_meV_per_atom": 94, "magnetic_order": "none"}, "notes_on_the_results": {"notes": ["Every transition is moved up by 0.79 eV, which makes the least direct gap 4.93 eV, as in HSE06. That is also its band gap, to within 0.02 eV.", "The transition across r²SCAN+rVV10's least direct gap, at the zone-boundary point k = (0.5, −0.5, 0), is weak: its Kane energy 2|p|²/m is 0.75 eV, as a mean over polarisations. The first transition at that point whose mean Kane energy is 1 eV or more lies 0.55 eV higher.", "Some polarisation reaches 1 per μm at 4.93 eV, and at 5.62 eV all of them do, a spread of 0.68 eV. The first polarisation lies at 35° from b and the last at 61° from b, 73° apart.", "Up to 12 eV, the mean ε₂, smoothed, has peaks of 3.3 at 5.6 eV and 0.81 at 7.4 eV.", "Local fields, which are strong in a molecule or a molecular ion, would lower the index most along its bonds, and can halve the birefringence, though they hardly changed a carbonate's. r²SCAN+rVV10 misplaces the f levels of La, so the transitions from or to them are unreliable.", "The onsets share the error of HSE06's gap. In our tests on crystals other than halides to which it gave 4 to 6 eV, HSE06 missed 14 measured band gaps by 0.4 eV on average, nearly always too narrow, and 28 edges of absorption by as much, either way."]}, "run_times": {"this_property": ["HSE06 single point with band energies (58 atoms, 12 k-points, bands at 5 k-points): 49 s on 32 vCPUs (AMD EPYC).", "r²SCAN+rVV10 single point with independent-particle optics, 2 runs (58 atoms, 36 k-points): 41 s (1 k-point for the optics, 112 empty bands) and 14 min (165 empty bands) on 16 vCPUs (AMD EPYC).", "Together these used 4.2 vCPU-hours."]}}